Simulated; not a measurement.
{"formula": "RbI", "space_group": "Fm-3m", "property": "the band gap in the modified Becke–Johnson potential, a semilocal stand-in for a hybrid", "method": {"name": "the mBJ potential, starting from the crystal as relaxed in r²SCAN+rVV10", "program": "VASP 6.6.1", "run_in": "mBJ", "in_general": "Tran and Blaha's potential (2009) is made for gaps. It is self-consistent on the ground state's structure and magnetic order, without spin–orbit coupling. In our tests against measured gaps, it erred by 0.2 eV without bias for 29 common s–p semiconductors, where r²SCAN was 0.55 too low. mBJ averaged 0.7 too low for wide-gap insulators, 0.4 for empty d shells and 1.3 for copper(I). Open d shells can be far off. VASP gives the potential and its levels, and our own scripts find the band edges.", "caveats": ["The authors of mBJ fitted its two parameters to the measured band gaps of 23 solids, and this crystal may have been among them."]}, "values": {"band_gap_in_mBJ_in_eV": 5.86, "excess_of_the_least_direct_gap_over_the_band_gap_in_mBJ_in_eV": 0}, "structure": {"cell": {"a": 7.303}, "sites": [["Rb", "4a", 0, 0, 0], ["I", "4b", 0.5, 0.5, 0.5]], "relaxed_in": "r²SCAN+rVV10", "starting_structure": "a measured one from the Crystallography Open Database"}, "notes_on_the_results": {"notes": ["Band gap in mBJ, by VASP, on the structure that r²SCAN+rVV10 gave: 5.86 eV, direct, at Γ.", "The potential's strength c, which follows from the cell's mean of |∇ρ|/ρ, is 1.30. Becke and Johnson's own potential has c = 1.", "Band gap in r²SCAN+rVV10 itself, by our DFT code in the ground state: 4.43 eV, direct, at Γ."]}, "run_times": {"this_calculation": ["VASP, mBJ ground state and band-edge search (2 atoms, 5×5×5 k-mesh): 36 s on 16 vCPUs (AMD EPYC)."]}}